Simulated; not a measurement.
{"formula": "Hf2CoIrBi2", "space_group": "Pm", "property": "relaxed structure and formation energy", "method": {"name": "r²SCAN", "program": "dft", "known_error": "On compounds other than oxides and halides in our tests, it missed measured formation enthalpies by 0.06 eV per atom and volumes by 1.6% on average. Its competing phases and elements may have used any of our builds. Put on one zero, their energies agreed within 0.13 meV per atom in nine of ten, but about one magnetic run in fifty ended in another state."}, "notes": ["A learned potential took the relaxation's first steps, and DFT finished it. No distortion of lower symmetry was looked for, except any that an order of spins or orbitals brings, so the crystal may be unstable against one.", "The values with spin–orbit coupling rest on a further run, with no atom moved. All the others leave it out. In our tests on four compounds of Pb, formation energies lay 0.12 eV per atom below measured enthalpies on average without the coupling, and 0.03 below with it.", "The hull is built from a list of measured and predicted phases of these elements, in the same method. Most of those were relaxed by a learned potential and then loosely by DFT, which in a few left the potential's cell as it was.", "In our tests the cohesive energies of 22 transition metals missed by 0.4 eV per atom on average, and a compound carries its elements' errors in proportion.", "Without spin–orbit coupling, which lowers free atoms of Tl, Pb, Bi and Po, the cohesive energy is too high.", "A label such as Hf1 counts that element's sites, in the structure's order.", "Our list of phases has no other structure of this formula, so none was compared.", "r²SCAN puts the magnetic metals Cr, Fe and Co too low in energy beside many of their compounds, so one that has been made can seem unstable, most of all where that element is among its competing phases. In our tests, the formation energies of CoSb, Co₂P, Zr₂Co, HfCo₂, FeGe, FeSi and Cr₃Si lay about 0.1 to 0.2 eV per atom above measured ones, but those of Pt's alloys with Cr or Fe (CrPt₃, FePt, FePt₃ and Fe₃Pt) lay about as far below.", "Without spin–orbit coupling, the gap in r²SCAN of a compound of Pb, Bi or Po can be far wider than the real one, as it is in PbTe and Bi₂Te₃."], "caution": "Some of these results are doubtful; see the notes after them.", "structure": {"cell": {"a": 7.716, "b": 4.445, "c": 14.752, "beta": 99.87}, "sites": [["Hf", "1a", 0, 0, 0], ["Hf", "1a", 0.2455, 0, 0.7489], ["Hf", "1a", 0.4942, 0, 0.4927], ["Hf", "1a", 0.752, 0, 0.2505], ["Hf", "1b", 0.2485, 0.5, 0.2512], ["Hf", "1b", 0.4964, 0.5, 0.0004], ["Hf", "1b", 0.7483, 0.5, 0.7484], ["Hf", "1b", 0.9981, 0.5, 0.4925], ["Co", "1a", 0.0628, 0, 0.1884], ["Co", "1a", 0.3088, 0, 0.9377], ["Co", "1a", 0.8112, 0, 0.4326], ["Co", "1b", 0.3088, 0.5, 0.4322], ["Ir", "1a", 0.5583, 0, 0.6836], ["Ir", "1b", 0.0594, 0.5, 0.684], ["Ir", "1b", 0.5617, 0.5, 0.1876], ["Ir", "1b", 0.8113, 0.5, 0.9377], ["Bi", "1a", 0.1233, 0, 0.372], ["Bi", "1a", 0.3614, 0, 0.1215], ["Bi", "1a", 0.6107, 0, 0.8754], ["Bi", "1a", 0.869, 0, 0.6139], ["Bi", "1b", 0.1344, 0.5, 0.8771], ["Bi", "1b", 0.3693, 0.5, 0.6142], ["Bi", "1b", 0.6257, 0.5, 0.3785], ["Bi", "1b", 0.887, 0.5, 0.1294]], "relaxed_in": "r²SCAN", "before_relaxation": {"source": "a calculated one from the Open Quantum Materials Database", "space_group": "Pm", "cell": {"a": 7.765, "b": 4.472, "c": 14.844, "beta": 99.85}, "sites": [["Hf", "1a", 0, 0, 0], ["Hf", "1a", 0.2465, 0, 0.7492], ["Hf", "1a", 0.4948, 0, 0.4932], ["Hf", "1a", 0.7515, 0, 0.2507], ["Hf", "1b", 0.2488, 0.5, 0.2514], ["Hf", "1b", 0.4978, 0.5, 0.0009], ["Hf", "1b", 0.7495, 0.5, 0.7489], ["Hf", "1b", 0.9984, 0.5, 0.4928], ["Co", "1a", 0.0627, 0, 0.1885], ["Co", "1a", 0.3097, 0, 0.9379], ["Co", "1a", 0.8114, 0, 0.433], ["Co", "1b", 0.3089, 0.5, 0.4326], ["Ir", "1a", 0.5594, 0, 0.6841], ["Ir", "1b", 0.0606, 0.5, 0.6847], ["Ir", "1b", 0.5617, 0.5, 0.1878], ["Ir", "1b", 0.8122, 0.5, 0.938], ["Bi", "1a", 0.1234, 0, 0.3723], ["Bi", "1a", 0.3612, 0, 0.1215], ["Bi", "1a", 0.6115, 0, 0.8757], ["Bi", "1a", 0.8701, 0, 0.6143], ["Bi", "1b", 0.1357, 0.5, 0.8776], ["Bi", "1b", 0.37, 0.5, 0.6145], ["Bi", "1b", 0.6257, 0.5, 0.379], ["Bi", "1b", 0.8874, 0.5, 0.1298]]}}, "values": {"formation_energy_eV_per_atom": -0.498, "energy_above_hull_meV_per_atom": 13, "cohesive_energy_eV_per_atom": 5.35, "band_gap_eV": 0.52, "gap_is_direct": true, "least_direct_gap_eV": 0.52, "density_g_per_cm3": 13.67, "volume_Å3_per_atom": 20.77, "magnetic_order": "none", "formation_energy_with_spin_orbit_eV_per_atom": -0.447, "band_gap_with_spin_orbit_eV": 0.46, "least_direct_gap_with_spin_orbit_eV": 0.46, "dimensions_of_bonding": 3, "is_polar": true, "nearest_neighbours_Å": {"Co–Bi": 2.63, "Hf–Co": 2.63, "Hf–Ir": 2.72}, "neighbours": {"Hf1, Hf4 and Hf6": "2 Co at 2.65 to 2.74 Å, 2 Ir at 2.72 to 2.74 Å and 6 Bi at 3.05 to 3.28 Å", "Hf2": "3 Ir (2 at 2.73 and 1 at 2.75 Å), 1 Co at 2.75 Å and 6 Bi (1 at 3.10, 2 at 3.13 and 3 at 3.23 Å)", "Hf3 and Hf8": "3 Co at 2.70 to 2.74 Å, 1 Ir at 2.77 to 2.78 Å and 6 Bi at 3.06 to 3.13 Å", "Hf5": "3 Co (1 at 2.63 and 2 at 2.72 Å), 1 Ir at 2.74 Å and 6 Bi at 3.05 to 3.18 Å", "Hf7": "4 Ir (1 at 2.73, 2 at 2.74 and 1 at 2.75 Å) and 6 Bi at 3.20 to 3.25 Å", "Co1, Co2 and Co3": "4 Bi at 2.63 to 2.71 Å and 4 Hf at 2.65 to 2.75 Å", "Co4": "4 Hf (1 at 2.63, 1 at 2.70 and 2 at 2.71 Å) and 4 Bi (1 at 2.65, 1 at 2.70 and 2 at 2.71 Å)", "Ir1, Ir2, Ir3 and Ir4": "4 Hf at 2.72 to 2.78 Å and 4 Bi at 2.76 to 2.81 Å", "Bi1": "4 Co (1 at 2.67 and 3 at 2.71 Å) and 6 Hf (3 at 3.10 and 3 at 3.11 Å)", "Bi2, Bi5 and Bi8": "2 Co at 2.66 to 2.67 Å, 2 Ir at 2.79 to 2.81 Å and 6 Hf at 3.05 to 3.28 Å", "Bi3, Bi4 and Bi6": "1 Co at 2.63 to 2.65 Å, 3 Ir at 2.76 to 2.79 Å and 6 Hf at 3.10 to 3.24 Å", "Bi7": "3 Co (2 at 2.69 and 1 at 2.70 Å), 1 Ir at 2.78 Å and 6 Hf (2 at 3.06, 1 at 3.07 and 3 at 3.18 Å)"}, "lowest_mixture_of_other_formulas": [{"formula": "HfCoBi", "space_group": "F-43m", "share_of_atoms": 0.5, "formation_energy_eV_per_atom": -0.322, "structure_is_by_analogy": true}, {"formula": "HfIr", "space_group": "Cmcm", "share_of_atoms": 0.333, "formation_energy_eV_per_atom": -1.053, "structure_is_by_analogy": true}, {"formula": "Bi", "share_of_atoms": 0.167}], "energy_above_that_mixture_meV_per_atom": 13}, "notes_on_the_results": {"notes": ["With a gap as narrow as this crystal's, r²SCAN can put the wrong valley lowest, as it does in Ge.", "The formation energy is relative to hcp Hf, ferromagnetic fcc Co (lower in r²SCAN than its usual form), fcc Ir and rhombohedral Bi.", "No moments survive from a start with parallel spins.", "The band gap is direct, at Γ.", "Spin–orbit coupling changes the gap by at most a third, and on average narrows the direct gaps by under a third of the least one, so the bands are taken not to be inverted by it. Its band edges weren't searched for again with spin–orbit coupling, so its gap with that may be too wide."]}, "run_times": {"relaxation_and_ground_state": ["The learned potential PET-OMat, first guess at the structure, which DFT may not use (24 atoms): 8 s on 4 vCPUs (AMD EPYC).", "r²SCAN single point, 2 runs (24 atoms): 33 s (30 k-points) and 62 s (18 k-points, spin-polarised) on 4 vCPUs (AMD EPYC).", "r²SCAN single point, 2 runs (24 atoms): 26 s (84 k-points) and 68 s (96 k-points) on 16 vCPUs.", "r²SCAN relaxation (24 atoms, 40 k-points, 5 steps): 40 s on 16 vCPUs (Intel Xeon).", "r²SCAN single point with band energies, 2 runs (24 atoms, 60 k-points): 18 s (bands at 5 k-points) and 48 s (bands at 91 k-points) on 16 vCPUs (AMD EPYC).", "r²SCAN+SOC single point with band energies (24 atoms, 30 k-points, bands at 10 k-points): 76 s on 16 vCPUs (AMD EPYC).", "Together these used 80 vCPU-minutes."]}}